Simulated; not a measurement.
{"material": "amorphous Si₉₂H₈ at 2.391 g/cm³", "nominal_atomic_percent": {"H": 8.0, "Si": 92.0}, "how_its_cells_were_made": "Learned potentials (NEPs) cooled 6 melts of about 105 atoms (starting temperature 2000 to 2200 K) at 4.3 to 310 K/ps, at the stated density. Of several coolings of each, the amorphous one of lowest energy was annealed by the learned potential PET-MAD. The amorphous ones were 6 from NEP89. VASP, in r²SCAN+rVV10 without spin, then relaxed each glass's atoms at 0 K. Springs hindered gas molecules from forming while it was hot. The density is an input. So fast a quench leaves far more dangling bonds than a real film has, and the composition may really crystallise or unmix.", "cell": "Number 2 of 6. One cell's values scatter about the glass's.", "atoms_in_the_cell": {"H": 8, "Si": 95}, "structure": {"method": "A learned potential's quench, last relaxed in r²SCAN+rVV10 by our DFT code.", "cubic_cell_side_angstrom": 12.295, "positions_angstrom": {"H": [[4.49, 5.9, 9.74], [3.46, 6.95, 1.94], [4.55, 6.4, 11.89], [3.07, 7.9, 12.23], [3.23, 4.9, 10.77], [3.32, 4.83, 8.93], [6.3, 4.52, 0.1], [1.37, 5.76, 9.45]], "Si": [[8.71, 0.93, 1.11], [5.08, 9.61, 11.16], [6.16, 3.31, 8.71], [3.76, 5.0, 5.96], [3.37, 1.36, 2.69], [5.28, 1.92, 1.56], [5.66, 5.58, 8.87], [3.48, 1.69, 10.96], [7.96, 10.61, 3.58], [10.74, 6.08, 1.41], [12.23, 2.33, 11.78], [5.32, 0.66, 11.97], [4.79, 8.93, 3.87], [5.03, 12.29, 8.03], [0.34, 9.39, 0.42], [4.23, 2.04, 8.78], [9.32, 4.19, 4.4], [9.31, 4.33, 0.92], [11.61, 11.72, 2.59], [10.9, 2.56, 5.03], [10.77, 5.85, 3.72], [1.28, 8.38, 3.74], [6.94, 3.12, 6.52], [10.56, 2.31, 1.11], [8.21, 5.05, 6.21], [1.01, 11.52, 0.89], [1.67, 2.95, 2.75], [3.03, 3.86, 7.86], [1.56, 11.25, 5.65], [7.97, 8.52, 9.01], [1.3, 3.81, 0.64], [1.23, 7.24, 9.54], [8.56, 4.95, 11.08], [1.67, 7.73, 11.77], [0.27, 5.55, 5.11], [0.44, 7.71, 5.8], [9.94, 8.01, 3.54], [1.39, 0.54, 11.26], [5.59, 4.62, 3.12], [5.64, 7.41, 11.75], [3.29, 3.87, 11.83], [2.23, 4.85, 4.12], [9.07, 9.59, 0.12], [9.95, 2.61, 8.92], [3.99, 10.48, 9.2], [11.91, 1.89, 3.09], [7.24, 1.7, 2.73], [10.47, 11.14, 9.47], [11.27, 7.71, 9.76], [2.15, 6.58, 2.56], [8.44, 8.96, 5.25], [11.72, 3.69, 10.03], [4.85, 10.94, 0.73], [7.21, 6.64, 10.19], [5.11, 4.12, 0.92], [5.18, 9.83, 5.91], [11.78, 9.25, 2.64], [7.39, 9.92, 10.8], [11.16, 0.69, 8.24], [11.56, 11.1, 5.06], [5.11, 3.34, 5.06], [6.72, 7.62, 1.54], [9.45, 11.17, 1.82], [7.32, 11.96, 8.0], [6.23, 9.82, 2.26], [5.01, 12.11, 5.67], [7.81, 3.96, 2.72], [0.86, 3.31, 8.27], [9.91, 4.68, 7.75], [8.13, 1.05, 6.36], [7.07, 6.99, 5.52], [0.7, 6.04, 0.77], [4.0, 8.75, 7.53], [10.41, 5.59, 9.86], [7.05, 0.24, 4.53], [3.64, 1.49, 4.98], [7.22, 9.76, 7.14], [2.96, 11.45, 2.06], [10.81, 9.1, 6.05], [10.37, 0.58, 6.08], [1.77, 8.31, 7.58], [11.8, 4.03, 6.58], [1.14, 1.06, 7.92], [9.02, 7.69, 1.41], [1.41, 1.26, 5.61], [8.33, 11.84, 10.03], [5.8, 6.84, 3.56], [7.97, 2.95, 10.1], [10.98, 9.58, 11.16], [0.66, 10.32, 7.66], [10.16, 9.11, 8.3], [1.81, 11.55, 9.3], [7.52, 1.14, 11.44], [5.15, 6.76, 6.93], [2.77, 10.1, 3.95]]}}, "density": {"method": "It's an input.", "g_per_cm3": 2.39}, "pressure": {"method": "The static pressure at that density, in r²SCAN+rVV10 by our DFT code.", "known_error": "It was within 1.5 GPa of VASP's in 19 films. It depends on the quench, and isn't a prediction of a deposited film's stress.", "gpa": 4.3}, "thermal_conductivity": {"method": "Calculated by the harmonic theory of Allen and Feldman, in r²SCAN+rVV10 without spin, by our plane-wave PAW DFT code. That relaxed the cell's atoms again at its volume, to 0.003 eV/Å, and found its force constants by perturbation theory, at 500 eV and the k-point (¼, ¼, ¼). They were interpolated to 4×4×4 wavevectors, with the long-ranged forces of the Born charges. A mode's diffusivity sums its couplings to the others by the heat flux, and we gave that sum's delta function a Gaussian's standard deviation of 1.2 meV, which is four spacings of the lower half of the modes. The modes have Bose–Einstein statistics, and the structure is frozen at every temperature. Anharmonicity, the long free paths of sound waves, any electrons' heat and a film's interfaces are left out.", "known_error": "It failed its check, and can read far too low. For 17 films of silicon nitride, silicon and carbon at room temperature, it gave a median 0.7 of the measured value, and 0.4 to 1.0 for eight in ten. It told them apart no better than one constant does. Hydrogenated silicon came out at a third of the measured value, and a bulk diamond-like carbon at under a tenth. Three carbon films read 0.8 to 1.5 at room temperature, and 0.4 to 0.9 at 100 K.", "cautions": ["Some of these results are doubtful; see the notes after them."], "at_300_k_w_per_m_k": 0.731, "along_x_y_and_z_at_300_k_w_per_m_k": [0.657, 0.754, 0.784], "by_temperature_w_per_m_k": {"100 K": 0.439, "150 K": 0.575, "200 K": 0.654, "250 K": 0.701, "300 K": 0.731, "400 K": 0.765, "500 K": 0.782, "600 K": 0.792}, "notes_on_the_results": {"cautions": ["In this cell, halving or doubling the Gaussian changes the value at 100 K by 14%."]}}, "dielectric_response": {"method": "Perturbation theory in r²SCAN+rVV10 by our DFT code, on a shifted 2×2×2 mesh, with the ions' part from the harmonic modes at Γ. One soft mode can dominate that part in a cell.", "known_error": "These weren't checked against measurements, and defect levels in a quenched cell's gap can inflate them. In 16 cells the electronic constant was a median 7% above that of a method in VASP, and the static one 11%.", "electronic_dielectric_constant": 18.1, "static_dielectric_constant": 19.7, "mean_born_charges_e": {"H": -0.68, "Si": 0.06}}, "run_times": ["r²SCAN+rVV10 relaxation, perturbation theory with a field and Allen–Feldman sums in our DFT code (103 atoms): 884 s on 16 vCPUs (AMD EPYC)."]}